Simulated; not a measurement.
{"material": "amorphous SiO₂/largely crystalline HfO₂ with an oxide layer of 50% Dy and 50% La, at 3.6×10¹⁴ cations/cm²", "family": "thinner and thicker dipole layers between amorphous silica and largely crystalline hafnia", "design": {"dopant": "La", "codopant": "Dy", "share": 50, "cations": 4}, "added_cations_1e14_per_cm2": {"Dy": 1.81, "La": 1.81}, "method": "Learned potentials made this structure. NEP89 quenched the two films, and PET-MAD relaxed them, and then, with every mass set to 25 u, melted the middle of the stack at 5000 K, held it at 3200 K for 4.5 ps, cooled it to 1400 K in 9 ps and then to 100 K, and relaxed it. r²SCAN in our DFT code at 500 eV (PAW, Γ point, dipole correction) then relaxed it for up to 12 steps, towards 0.12 eV/Å. Atoms tagged 0 stayed where the potentials put them, and those tagged 2 moved as one body. The undoped stacks' and crystalline oxides' values were calculated beforehand in our DFT code, with the same PAW files. A threshold shift is the vacuum step of a blank, which is the same stack with a layer of HfO₂, less this stack's. The learned potential is poor for open 4f shells, so it melted Y in place of Dy, and only the DFT relaxation tells the two apart. There Dy is trivalent, with its 4f electrons held in the core, so their levels are left out of the gap. The blank's layer has as many cations as this one. What HSE06 adds to the blank is taken from a blank with eight. No cell was tested for whether bonds still join the silica to the hafnia.", "check_against_measurements": "At this dose the method failed its check. With La, Al and Y, mean shifts from the blank were 0.165 V off, where predicting no shift gives 0.166, though the three came out in the measured order. From the stack with no layer, which wasn't the check's zero, they were 0.05 V off. The measured values were interpolated or scaled from other doses, and the other elements and quantities are unchecked at this one. Measured with Dy alone, in other stacks: about −0.25 V from a 1 nm cap, of which an unknown share reached the interface (Van Elshocht et al., Journal of Vacuum Science and Technology B 27, 209, 2009). Measured with La alone, in other stacks: −55 mV for each 10¹⁴/cm² (Suarez-Segovia et al., IEEE Electron Device Letters), and −0.35 V from a cap of unknown dose (Sato et al., VLSI Symposium 2008).", "limits": "There is no silicon channel, gate metal or fixed charge, and the layer was put at the interface by hand. The potentials have no explicit long-range electrostatics. PET-MAD's energies favour large dipoles more than r²SCAN's do, so it probably exaggerates differences between layers. The slab's free faces can set its gap. The melt's height is fixed by an assumed volume for each oxide, which the added thickness mostly repeats.", "note": "This is one small glass. Its step scatters from glass to glass by 0.6 to 1.2 V, depending on the layer, so only the mean of many is a prediction. A state's shares are as our DFT code divides it among the atoms, and another division would give other shares.", "caution": "Some of these results are doubtful; see the notes after them.", "zero_of_the_shifts": "The blank only adds HfO₂ to HfO₂, which should shift nothing, yet its vacuum step lies 0.21 ± 0.05 V from that of the stack with no layer, for an unknown cause. So the zero of these shifts is unsure by about that much, and those from the blank were mostly more negative than the measured ones.", "threshold_shift_of_all_cells_V": {"mean": -0.312, "standard_error": 0.072, "cells": 128, "mean_from_the_stack_with_no_layer": -0.099}, "r2SCAN": {"vacuum_step_hafnia_less_silica_eV": -0.43, "slab_gap_eV": 3.957, "highest_filled_state_shares": {"O": 0.95, "Si": 0.0, "Hf": 0.04, "La": 0.0, "Dy": 0.0}, "lowest_empty_state_shares": {"O": 0.44, "Si": 0.02, "Hf": 0.52, "La": 0.01, "Dy": 0.01}, "threshold_shift_V": -0.944, "largest_force_left_eV_per_angstrom": 0.067, "dopants": {"Dy": {"effective_coordination_number": 4.89, "oxygen_bond_angstrom": 2.239, "share_of_its_oxygens_on_Si": 0.67, "share_of_its_oxygens_on_Hf": 0.33}, "La": {"effective_coordination_number": 5.25, "oxygen_bond_angstrom": 2.391, "share_of_its_oxygens_on_Si": 0.5, "share_of_its_oxygens_on_Hf": 0.75}}, "Si_O_Si_bridges": 39, "oxygens_on_one_Si": 18, "O_O_bonds": 0}, "structure_from_the_learned_potentials": {"cell_angstrom": [10.5, 10.5, 28.0], "elements": "O O O O Si O Si O O O O O Si O O Si Si Si O Si Si O O O Si O Si O O Si O O O Si O O O O O Si Si O O Si O O O O O Si Si O O O O O O Si Si O Si O O O Si Si O O Si O O Si O Hf Hf O O O O O O O O O O O O Hf O O Hf Hf O O O Hf Hf O O Hf O Hf Hf O Hf Hf Hf Hf O O Hf O Hf O O O O O O O O O O Hf O O O O Hf Hf Hf Hf O O O O Hf O Hf O O Hf O O La Dy O O O O La Dy O O", "tags": "0100111100100001010001101111000100100000111011001000101111110001101011012121122222111221122212221112111211211122221211112111212221121222222121111111111111", "positions_angstrom": [[7.958, 3.794, 7.633], [7.575, 9.73, 12.202], [5.118, 6.359, 5.333], [9.864, 5.05, 6.082], [2.938, 9.629, 9.532], [0.941, 2.84, 9.853], [4.514, 4.514, 10.139], [6.279, 8.92, 10.075], [9.252, 0.925, 7.785], [0.346, 1.408, 5.652], [5.15, 6.04, 10.282], [6.62, 9.999, 7.647], [1.799, 3.466, 8.596], [5.679, 4.941, 7.422], [5.818, 0.955, 5.474], [4.798, 2.745, 15.045], [1.825, 1.175, 6.329], [2.94, 8.36, 12.436], [1.164, 7.209, 6.54], [4.845, 2.131, 6.025], [5.746, 4.946, 5.789], [5.855, 3.675, 9.651], [6.819, 7.176, 12.311], [1.703, 10.051, 6.335], [0.987, 1.326, 10.465], [2.724, 4.768, 14.039], [6.707, 10.284, 10.941], [7.011, 4.822, 11.692], [5.318, 7.782, 7.663], [0.31, 5.913, 7.114], [3.46, 8.271, 5.988], [3.864, 4.294, 11.659], [8.858, 8.914, 8.814], [5.643, 9.071, 8.596], [3.074, 8.739, 10.852], [2.117, 8.838, 8.413], [7.311, 4.863, 5.324], [4.976, 3.59, 5.273], [1.847, 2.175, 7.617], [2.095, 8.552, 6.815], [9.056, 7.38, 9.323], [9.122, 8.157, 13.448], [7.743, 0.576, 9.962], [9.296, 1.217, 6.155], [4.074, 3.759, 16.094], [3.269, 3.999, 9.176], [4.357, 10.012, 8.914], [9.771, 6.56, 8.139], [5.22, 1.525, 16.037], [6.4, 3.652, 8.106], [5.002, 7.804, 6.063], [8.697, 2.614, 5.579], [9.976, 7.41, 10.631], [8.28, 0.032, 5.606], [10.287, 0.321, 10.075], [9.632, 2.04, 16.717], [3.61, 6.896, 12.697], [8.995, 0.022, 9.101], [7.515, 8.414, 13.185], [7.672, 6.631, 9.744], [6.719, 10.214, 6.01], [3.318, 1.574, 5.751], [5.481, 2.404, 7.535], [1.444, 0.204, 15.244], [9.497, 2.783, 15.252], [8.514, 4.124, 6.137], [2.393, 0.615, 9.937], [6.064, 8.851, 5.385], [6.658, 6.213, 10.949], [5.479, 0.681, 11.38], [1.253, 4.799, 7.846], [2.932, 5.37, 12.583], [6.266, 2.376, 20.903], [8.948, 9.38, 18.55], [7.731, 2.374, 22.296], [1.873, 2.577, 16.998], [5.108, 6.314, 16.806], [1.013, 5.876, 20.907], [1.013, 9.381, 20.903], [1.016, 2.379, 20.913], [8.989, 9.389, 20.706], [3.777, 7.63, 22.662], [1.343, 8.324, 12.783], [10.364, 0.714, 18.974], [8.284, 3.856, 15.125], [6.583, 4.122, 22.726], [3.74, 9.39, 20.707], [0.812, 7.369, 17.396], [7.817, 0.514, 18.435], [3.775, 4.128, 22.673], [5.153, 7.624, 21.197], [7.736, 5.873, 22.295], [3.532, 9.659, 13.23], [1.338, 7.629, 22.715], [8.991, 2.377, 20.714], [5.147, 0.626, 21.195], [0.952, 0.77, 17.12], [9.264, 5.456, 13.2], [4.898, 9.105, 16.69], [10.397, 0.629, 21.198], [2.808, 0.152, 17.564], [2.136, 4.272, 15.901], [9.532, 5.742, 15.222], [6.588, 7.624, 22.721], [8.743, 2.235, 18.608], [3.968, 6.067, 18.39], [7.736, 9.378, 22.292], [4.051, 9.335, 18.555], [5.022, 0.489, 19.123], [5.057, 7.639, 19.12], [2.485, 5.876, 22.292], [6.263, 9.376, 20.907], [2.484, 2.378, 22.301], [9.023, 4.128, 22.669], [0.196, 3.95, 15.236], [1.332, 0.626, 22.725], [9.658, 5.954, 17.194], [10.007, 4.066, 19.113], [10.145, 7.596, 19.091], [5.798, 3.57, 14.1], [9.022, 0.626, 22.671], [10.451, 9.283, 17.117], [2.562, 7.891, 18.226], [8.63, 5.408, 18.749], [6.58, 0.626, 22.721], [0.653, 6.853, 15.35], [3.774, 0.629, 22.669], [1.335, 4.13, 22.727], [10.4, 7.629, 21.194], [6.354, 7.729, 16.284], [0.012, 6.821, 12.369], [10.399, 4.126, 21.201], [7.496, 6.3, 15.098], [8.99, 5.879, 20.71], [9.028, 7.63, 22.663], [3.743, 5.874, 20.709], [2.484, 9.381, 22.291], [3.74, 2.381, 20.715], [5.148, 4.123, 21.201], [3.733, 1.916, 14.094], [6.264, 5.872, 20.91], [7.195, 4.866, 13.661], [4.772, 4.357, 19.047], [1.274, 1.292, 12.046], [4.161, 2.355, 18.168], [3.599, 1.214, 12.118], [1.504, 5.618, 11.868], [7.551, 3.836, 18.332], [9.476, 1.694, 14.114], [2.157, 5.557, 17.404], [10.495, 10.314, 13.531], [3.738, 10.451, 15.37], [7.705, 8.02, 17.715], [6.645, 8.725, 14.496]]}, "structure_after_r2SCAN": {"cell_angstrom": [10.5, 10.5, 28.0], "elements": "O O O O Si O Si O O O O O Si O O Si Si Si O Si Si O O O Si O Si O O Si O O O Si O O O O O Si Si O O Si O O O O O Si Si O O O O O O Si Si O Si O O O Si Si O O Si O O Si O Hf Hf O O O O O O O O O O O O Hf O O Hf Hf O O O Hf Hf O O Hf O Hf Hf O Hf Hf Hf Hf O O Hf O Hf O O O O O O O O O O Hf O O O O Hf Hf Hf Hf O O O O Hf O Hf O O Hf O O La Dy O O O O La Dy O O", "tags": "0100111100100001010001101111000100100000111011001000101111110001101011012121122222111221122212221112111211211122221211112111212221121222222121111111111111", "positions_angstrom": [[7.958, 3.794, 7.633], [7.542, 9.757, 12.227], [5.118, 6.359, 5.333], [9.864, 5.05, 6.082], [2.948, 9.616, 9.537], [0.968, 2.824, 9.864], [4.535, 4.484, 10.142], [6.293, 8.93, 10.066], [9.252, 0.925, 7.785], [0.346, 1.408, 5.652], [5.19, 6.0, 10.3], [6.62, 9.999, 7.647], [1.799, 3.466, 8.596], [5.679, 4.941, 7.422], [5.818, 0.955, 5.474], [5.05, 2.572, 15.063], [1.825, 1.175, 6.329], [3.02, 8.306, 12.421], [1.164, 7.209, 6.54], [4.845, 2.131, 6.025], [5.746, 4.946, 5.789], [5.88, 3.656, 9.652], [6.84, 7.213, 12.267], [1.703, 10.051, 6.335], [1.008, 1.306, 10.483], [2.905, 4.711, 14.07], [6.711, 10.292, 10.937], [7.093, 4.82, 11.74], [5.318, 7.782, 7.663], [0.31, 5.913, 7.114], [3.46, 8.271, 5.988], [3.905, 4.242, 11.656], [8.858, 8.914, 8.814], [5.643, 9.071, 8.596], [3.124, 8.704, 10.839], [2.117, 8.838, 8.413], [7.311, 4.863, 5.324], [4.976, 3.59, 5.273], [1.847, 2.175, 7.617], [2.095, 8.552, 6.815], [9.065, 7.378, 9.328], [9.182, 8.147, 13.341], [7.762, 0.58, 9.969], [9.296, 1.217, 6.155], [4.355, 3.608, 16.11], [3.28, 4.003, 9.164], [4.357, 10.012, 8.914], [9.771, 6.56, 8.139], [5.462, 1.329, 16.025], [6.4, 3.652, 8.106], [5.002, 7.804, 6.063], [8.697, 2.614, 5.579], [10.028, 7.362, 10.604], [8.28, 0.032, 5.606], [10.311, 0.314, 10.057], [9.908, 1.922, 16.764], [3.694, 6.848, 12.685], [9.006, 0.021, 9.108], [7.564, 8.404, 13.148], [7.693, 6.613, 9.75], [6.719, 10.214, 6.01], [3.318, 1.574, 5.751], [5.481, 2.404, 7.535], [1.667, 0.086, 15.302], [9.737, 2.682, 15.313], [8.514, 4.124, 6.137], [2.401, 0.596, 9.938], [6.064, 8.851, 5.385], [6.696, 6.187, 10.975], [5.472, 0.689, 11.338], [1.253, 4.799, 7.846], [3.017, 5.32, 12.608], [6.523, 2.192, 20.956], [9.201, 9.227, 18.602], [7.988, 2.19, 22.349], [2.158, 2.423, 17.069], [5.361, 6.16, 16.838], [1.27, 5.693, 20.959], [1.27, 9.197, 20.956], [1.273, 2.196, 20.966], [9.246, 9.206, 20.758], [4.034, 7.446, 22.715], [1.425, 8.256, 12.758], [10.63, 0.561, 19.033], [8.514, 3.743, 15.192], [6.84, 3.938, 22.778], [3.997, 9.207, 20.759], [1.044, 7.226, 17.42], [8.094, 0.366, 18.471], [4.032, 3.944, 22.726], [5.41, 7.441, 21.249], [7.993, 5.689, 22.348], [3.62, 9.59, 13.228], [1.595, 7.445, 22.768], [9.248, 2.193, 20.766], [5.404, 0.443, 21.248], [1.212, 0.628, 17.194], [9.427, 5.368, 13.228], [5.096, 8.93, 16.729], [10.654, 0.446, 21.251], [3.058, -0.017, 17.605], [2.41, 4.077, 15.926], [9.755, 5.629, 15.262], [6.846, 7.44, 22.774], [9.016, 2.084, 18.668], [4.217, 5.9, 18.413], [7.993, 9.194, 22.345], [4.282, 9.152, 18.608], [5.273, 0.294, 19.171], [5.299, 7.458, 19.164], [2.742, 5.693, 22.345], [6.52, 9.192, 20.959], [2.741, 2.194, 22.353], [9.28, 3.944, 22.722], [0.444, 3.835, 15.258], [1.588, 0.442, 22.777], [9.968, 5.751, 17.221], [10.304, 3.889, 19.162], [10.369, 7.395, 19.12], [6.054, 3.371, 14.102], [9.28, 0.442, 22.723], [10.71, 9.148, 17.194], [2.784, 7.714, 18.3], [8.954, 5.244, 18.803], [6.837, 0.443, 22.774], [0.75, 6.892, 15.345], [4.03, 0.446, 22.722], [1.592, 3.946, 22.78], [10.658, 7.445, 21.246], [6.577, 7.595, 16.309], [0.067, 6.781, 12.347], [10.656, 3.942, 21.254], [7.704, 6.183, 15.106], [9.247, 5.695, 20.762], [9.284, 7.446, 22.715], [4.0, 5.69, 20.762], [2.741, 9.197, 22.343], [3.997, 2.198, 20.767], [5.405, 3.939, 21.253], [3.904, 1.808, 14.153], [6.521, 5.688, 20.963], [7.417, 4.726, 13.704], [5.006, 4.189, 19.076], [1.307, 1.232, 12.061], [4.44, 2.171, 18.212], [3.626, 1.152, 12.184], [1.574, 5.566, 11.924], [7.851, 3.692, 18.385], [9.668, 1.604, 14.166], [2.413, 5.438, 17.336], [10.654, 10.205, 13.65], [3.962, 10.282, 15.406], [7.969, 7.907, 17.695], [6.762, 8.631, 14.519]]}, "notes_on_the_results": {"known_limit": "Where our DFT code holds a lanthanide's 4f shell in the core, it uses pslibrary's PAW files with an added f projector. That projector was set by agreement with VASP, so a repeat in VASP isn't wholly independent. "}, "run_times": ["melt and quench of 2 cells with the learned potential PET-MAD, 64 runs (154 atoms): 1,974 to 5,751 s each on 4 vCPUs (AMD EPYC, Intel Xeon).", "r²SCAN relaxation in our DFT code, 128 runs (154 atoms): 101 to 719 s each on 16 vCPUs (AMD EPYC, Intel Xeon).", "HSE06 single point in our DFT code, 4 runs (154 atoms): 476 to 935 s each on 16 vCPUs (AMD EPYC, Intel Xeon)."]}